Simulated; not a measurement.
{"formula": "K5AlW6O22", "space_group": "C2", "property": "relaxed structure and formation energy", "method": {"name": "r²SCAN", "program": "dft", "known_error": "On oxides and halides in our tests, it missed measured formation enthalpies by 0.07 eV per atom and volumes by 1% on average. Its competing phases and elements may have used any of our builds. Put on one zero, their energies agreed within 0.13 meV per atom in nine of ten, but about one magnetic run in fifty ended in another state."}, "notes": ["The values with spin–orbit coupling rest on a further run, with no atom moved. All the others leave it out.", "The hull is built from a list of measured and predicted phases of these elements, in the same method. Most of those were relaxed by a learned potential and then loosely by DFT, which in a few left the potential's cell as it was.", "In our tests the cohesive energies of 22 transition metals missed by 0.4 eV per atom on average, and a compound carries its elements' errors in proportion.", "A label such as K1 counts that element's sites, in the structure's order.", "The formation energy is relative to bcc K, fcc Al, bcc W and O₂ molecules.", "Our list of phases has no other structure of this formula, so none was compared.", "In a wide-gap oxide of Ti, V, Nb, Ta, Mo or W, the gap in r²SCAN is typically 0 to 15% below the measured edge of absorption, by our tests."], "structure": {"cell": {"a": 13.55, "b": 7.745, "c": 20.307, "beta": 99.69}, "sites": [["K", "2a", 0, 0, 0], ["K", "2b", 0, 0.3538, 0.5], ["K", "4c", 0.0421, 0.1989, 0.2966], ["K", "4c", 0.0891, 0.6232, 0.8012], ["K", "4c", 0.1642, 0.8647, 0.1785], ["K", "4c", 0.1893, 0.9383, 0.6722], ["Al", "2a", 0, 0.4675, 0], ["Al", "2b", 0, 0.837, 0.5], ["W", "4c", 0.0788, 0.7229, 0.3554], ["W", "4c", 0.1381, 0.0734, 0.8644], ["W", "4c", 0.1517, 0.3767, 0.1437], ["W", "4c", 0.2053, 0.4118, 0.6373], ["W", "4c", 0.2262, 0.6778, 0.9966], ["W", "4c", 0.2276, 0.0435, 0.4978], ["O", "4c", -0.001, 0.8652, 0.3043], ["O", "4c", 0.0176, 0.7168, 0.4304], ["O", "4c", 0.0325, 0.9428, 0.8652], ["O", "4c", 0.0458, 0.5252, 0.3177], ["O", "4c", 0.0569, 0.3435, 0.0677], ["O", "4c", 0.0951, 0.5407, 0.1824], ["O", "4c", 0.0956, 0.5992, 0.9758], ["O", "4c", 0.1036, 0.2687, 0.6296], ["O", "4c", 0.1089, 0.966, 0.5219], ["O", "4c", 0.1125, 0.2495, 0.8102], ["O", "4c", 0.1391, 0.1784, 0.9501], ["O", "4c", 0.1389, 0.1963, 0.1934], ["O", "4c", 0.1641, 0.5312, 0.5541], ["O", "4c", 0.1721, 0.9237, 0.4082], ["O", "4c", 0.1949, 0.5743, 0.6952], ["O", "4c", 0.199, 0.57, 0.4217], ["O", "4c", 0.1988, 0.7636, 0.3115], ["O", "4c", 0.2064, 0.9244, 0.8122], ["O", "4c", 0.1996, 0.2609, 0.4785], ["O", "4c", 0.2065, 0.8953, 0.0164], ["O", "4c", 0.2189, 0.5623, 0.0868], ["O", "4c", 0.2414, 0.1975, 0.0845]], "relaxed_in": "r²SCAN", "before_relaxation": {"source": "a calculated one from the Materials Cloud three-dimensional crystals database, as copied in the data set Massive Atomic Diversity", "space_group": "C2", "cell": {"a": 13.528, "b": 7.631, "c": 20.504, "beta": 99.52}, "sites": [["K", "2a", 0, 0, 0], ["K", "2b", 0, 0.3532, 0.5], ["K", "4c", 0.0419, 0.2224, 0.2922], ["K", "4c", 0.086, 0.6429, 0.7973], ["K", "4c", 0.1655, 0.8742, 0.1795], ["K", "4c", 0.1876, 0.9642, 0.6738], ["Al", "2a", 0, 0.4789, 0], ["Al", "2b", 0, 0.8548, 0.5], ["W", "4c", 0.0806, 0.7459, 0.356], ["W", "4c", 0.1366, 0.0881, 0.8653], ["W", "4c", 0.1529, 0.3891, 0.1429], ["W", "4c", 0.2025, 0.4342, 0.6359], ["W", "4c", 0.2287, 0.6871, 0.9961], ["W", "4c", 0.2314, 0.056, 0.4998], ["O", "4c", 0.0003, 0.8933, 0.306], ["O", "4c", 0.0182, 0.7359, 0.4301], ["O", "4c", 0.0302, 0.9535, 0.8648], ["O", "4c", 0.0467, 0.5466, 0.3163], ["O", "4c", 0.0569, 0.3552, 0.068], ["O", "4c", 0.0947, 0.5549, 0.182], ["O", "4c", 0.096, 0.6161, 0.9771], ["O", "4c", 0.1009, 0.2867, 0.6309], ["O", "4c", 0.1085, 0.9893, 0.5214], ["O", "4c", 0.1109, 0.2701, 0.8125], ["O", "4c", 0.1361, 0.1886, 0.9512], ["O", "4c", 0.1411, 0.2049, 0.1929], ["O", "4c", 0.1592, 0.5458, 0.5516], ["O", "4c", 0.1745, 0.9444, 0.4093], ["O", "4c", 0.1909, 0.6045, 0.6915], ["O", "4c", 0.1979, 0.5865, 0.4192], ["O", "4c", 0.2004, 0.7884, 0.3117], ["O", "4c", 0.2056, 0.9401, 0.8125], ["O", "4c", 0.2087, 0.2822, 0.4806], ["O", "4c", 0.2133, 0.9129, 0.0161], ["O", "4c", 0.2197, 0.5785, 0.087], ["O", "4c", 0.2414, 0.2124, 0.0853]]}}, "values": {"formation_energy_eV_per_atom": -2.444, "energy_above_hull_meV_per_atom": 11, "cohesive_energy_eV_per_atom": 5.92, "band_gap_eV": 4.1, "gap_is_direct": true, "least_direct_gap_eV": 4.1, "density_g_per_cm3": 5.3, "volume_Å3_per_atom": 15.45, "magnetic_order": "none", "formation_energy_with_spin_orbit_eV_per_atom": -2.434, "band_gap_with_spin_orbit_eV": 4.04, "least_direct_gap_with_spin_orbit_eV": 4.04, "dimensions_of_bonding": 3, "is_polar": true, "nearest_neighbours_Å": {"Al–O": 1.74, "W–O": 1.74, "K–O": 2.56}, "neighbours": {"K1": "10 O (8 at 2.67 to 3.03 and 2 at 3.43 Å) [2 more O at 3.75 Å]", "K2": "10 O at 2.69 to 3.34 Å [2 more O at 3.75 Å]", "K3": "6 O (5 at 2.56 to 2.78 and 1 at 3.38 Å) [2 more O at 3.67 Å]", "K4": "9 O (8 at 2.65 to 3.03 and 1 at 3.54 Å) [1 more O at 3.71 Å]", "K5": "9 O (4 at 2.61 to 2.77 and 5 at 3.13 to 3.47 Å) [1 more O at 3.67 Å]", "K6": "7 O at 2.73 to 3.07 Å [2 more O at 3.62 to 3.63 Å]", "Al1 and Al2": "4 O at 1.74 to 1.78 Å [AlO₄ tetrahedron, angles 106 to 115°]", "W1 and W3": "6 O at 1.74 to 2.31 Å [WO₆ octahedron, uneven bonds, angles 70 to 104°]", "W2 and W4": "5 O at 1.74 to 2.03 Å", "W5 and W6": "6 O (5 at 1.76 to 2.07 and 1 at 2.40 to 2.42 Å) [WO₆ octahedron, uneven bonds, angles 72 to 102°]", "O1, O3, O8 and O10": "1 W at 1.75 to 1.76 Å and 3 K at 2.66 to 3.13 Å", "O2 and O5": "1 Al at 1.74 to 1.75 Å, 1 W at 1.85 Å (Al–O–W 137 to 143°) and 1 K at 3.03 to 3.17 Å", "O4": "1 W at 1.74 Å and 2 K at 2.56 and 2.87 Å", "O6 and O12": "1 W at 1.74 to 1.75 Å and 2 K at 2.61 to 2.68 Å", "O7 and O9": "1 Al at 1.78 Å, 1 W at 1.85 to 1.86 Å (Al–O–W 147°) and 2 K at 3.07 to 3.54 Å", "O11 and O13": "2 W at 1.92 to 1.96 Å (111° apart) and 1 K at 2.67 to 2.69 Å", "O14 and O21": "3 W at 2.02 to 2.17 Å and 1 K at 3.16 to 3.38 Å", "O15": "1 W at 1.74 Å and 3 K (1 at 2.81, 1 at 2.86 and 1 at 3.35 Å)", "O16 and O19": "2 W (1 at 1.76 to 1.78 and 1 at 2.26 to 2.42 Å) (139 to 147° apart) and 1 K at 2.82 to 2.90 Å", "O17 and O18": "2 W at 1.91 to 2.01 Å (112° apart) and 2 K at 2.77 to 2.93 Å", "O20 and O22": "2 W (1 at 1.76 to 1.78 and 1 at 2.31 to 2.40 Å) (140° apart) and 2 K (1 at 2.88 to 3.03 and 1 at 3.44 to 3.47 Å)"}, "shortest_distances_of_other_pairs_Å": {"W–W": 3.2, "Al–W": 3.35, "K–Al": 3.62, "K–W": 3.62, "K–K": 3.86}, "lowest_mixture_of_other_formulas": [{"formula": "K2W2O7", "space_group": "P2_1/c", "share_of_atoms": 0.647, "formation_energy_eV_per_atom": -2.396, "structure_is_from": "the Materials Project"}, {"formula": "K2W4O13", "space_group": "P1", "share_of_atoms": 0.279, "formation_energy_eV_per_atom": -2.369, "structure_is_from": "the Materials Project"}, {"formula": "Al2O3", "space_group": "R-3c", "share_of_atoms": 0.073, "formation_energy_eV_per_atom": -3.308, "structure_is_from": "the Materials Project"}], "energy_above_that_mixture_meV_per_atom": 11}, "notes_on_the_results": {"notes": ["DFT reaches this structure both by itself and after a learned potential has taken the relaxation's first steps. No distortion of lower symmetry was looked for, except any that an order of spins or orbitals brings, so the crystal may be unstable against one.", "Through its 4 O, each Al shares corners with 4 W. Through their 6 O, W1 and W3 each share an edge with 1 W, and corners with 1 Al and 2 W (W–O–W 140 to 150°). Through their 5 O, W2 and W4 each share edges with 2 W. Through their 6 O, W5 and W6 each share an edge with 1 W, and corners with 1 Al and 4 W (W–O–W 139 to 150°). That count leaves out K.", "No moments survive from a start with parallel spins.", "The band gap is direct, at the zone-boundary point k = (1, 0, 0). Here k is in the reciprocal axes of the conventional cell."]}, "run_times": {"relaxation_and_ground_state": ["The learned potential PET-MAD, first guess at the structure, which DFT may not use (68 atoms): 46 s on 4 vCPUs (AMD EPYC).", "r²SCAN single point, 4 runs (68 atoms): from 32 s (9 k-points) to 69 s (50 k-points) on 16 vCPUs (Intel Xeon), summing to 2.9 min.", "r²SCAN relaxation, 2 runs (68 atoms, 9 k-points, 8 steps): 64 to 81 s each on 16 vCPUs (Intel Xeon).", "r²SCAN single point with band energies, 3 runs (68 atoms, 9 k-points): from 59 s (bands at 17 k-points) to 97 s (bands at 33 k-points) on 16 vCPUs (Intel Xeon), summing to 3.7 min.", "r²SCAN+SOC single point with band energies (68 atoms, 9 k-points, bands at 9 k-points): 2.0 min on 16 vCPUs (Intel Xeon).", "Together these used 3.0 vCPU-hours."]}}